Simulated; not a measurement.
{"material": "amorphous Sn₂Ta₂O₉ on GaN", "family": "amorphous insulators on GaN and silicon carbide", "design": {"channel": "GaN", "host": "Ta", "guest": "Sn", "share": 0.5, "nitrogen": 0}, "what": "one periodic stack of amorphous Sn₂Ta₂O₉ and GaN(0001), with two interfaces", "formula": "Ga120Sn16Ta16H18N120O81", "method": "Quenched from the melt with the learned potential PET-MAD, and partly relaxed in r²SCAN with the channel's inner planes held. The barriers use this stack's line-up, HSE06 edges for the channel, and dielectric-dependent PBE0 edges for the vibrating glass. The channel is two mirrored halves, whose backs are capped with hydrogen and face each other across a gap.", "check_against_measurements": {"summary": "Barriers for holes were compared with 18 photoemission values from three groups, mostly of simple oxides on GaN. A change of insulator within one group's values was 0.63 eV off, against 1.03 eV for predicting no change, but among the metal oxides alone it was hardly better than predicting no change. Barriers for electrons failed the same check (1.6 eV off, no better than no change), and oxynitrides, the interface's own dipole and the other properties are unchecked.", "properties": {"barrier for holes": {"bar": "missed, with an error in a change of 0.63 eV, where 0.5 was allowed and predicting no change gives 1.03", "least_change_taken_as_resolved": "0.65 eV"}}, "failed": {"barrier for electrons": "an error in a change of 1.63 eV, against a bar of 0.50 and 1.60 for predicting no change"}}, "known_limit": "Against 12 measured cases on GaN and SiC, ten of this method's conduction edges were within about 0.8 eV, as often high as low. MgO's was about 3 eV too low, and that of an oxide of Al and Ti 1.5 eV too high. So a change in the barrier for electrons between insulators was no better than predicting none.", "caveats": ["By our own rule, a cell is partly crystallised if its cations' strongest Bragg peak is over half a perfect crystal's. Glassy ones have 0.15 to 0.4 of it, and some lie between.", "The hybrid's gaps of these glasses can miss those of real films by about 2 eV either way. Silica's is 9.9 eV against a measured 8.9 (Afanas'ev and Stesmans, 2000), and MgO's barriers on GaN are 2.3 eV for holes and 0.1 for electrons, against a measured 1.2 and 2.8 (Supardan and colleagues, 2019)."], "against_photoemission": "This very pair wasn't compared. In the check's Ta₂O₅ on GaN, the insulator's conduction edge over the channel's valence edge is 0.78 eV above one group's measured value, and the barrier for holes is 0.44 eV above one group's measured value. This design may miss by another amount.", "quench_ps": 13.8, "partly_crystallised": false, "strongest_bragg_peak_of_the_cations": 0.3, "barriers_ev": {"electrons": 0.504, "holes": 0.916}, "r2scan_gap_at_one_k_point_ev": 2.012, "largest_force_left_ev_angstrom": 0.067, "structure_from_learned_potential": {"lattice_angstrom": [[9.567, 5.524, 0.0], [-9.567, 5.524, 0.0], [0.0, 0.0, 45.617]], "sites_fractional": [["Ga", 0.003, 0.5029, 0.6138], ["Ga", 0.1675, 0.8348, 0.6149], ["Ga", 0.0009, 0.0061, 0.6128], ["Ga", 0.1667, 0.3364, 0.6154], ["Ga", 0.3352, 0.671, 0.6159], ["Ga", 0.3318, 0.1646, 0.6163], ["Ga", 0.4957, 0.5002, 0.6175], ["Ga", 0.6691, 0.8342, 0.618], ["Ga", 0.5015, 0.0021, 0.6156], ["Ga", 0.6637, 0.3339, 0.6127], ["Ga", 0.8348, 0.671, 0.6136], ["Ga", 0.8272, 0.1685, 0.6142], ["N", 0.1702, 0.6707, 0.6002], ["N", 0.3354, 0.0009, 0.6011], ["N", 0.17, 0.1719, 0.6009], ["N", 0.3311, 0.503, 0.6015], ["N", 0.5035, 0.8355, 0.6021], ["N", 0.4951, 0.3339, 0.6015], ["N", 0.6636, 0.6662, 0.6019], ["N", 0.8294, 0.0012, 0.6008], ["N", 0.6636, 0.1666, 0.5995], ["N", 0.834, 0.5025, 0.6011], ["N", 0.0038, 0.839, 0.6002], ["N", 0.9982, 0.3326, 0.6009], ["Ga", 0.1681, 0.6677, 0.558], ["Ga", 0.334, 0.0003, 0.5585], ["Ga", 0.1678, 0.1678, 0.5583], ["Ga", 0.3332, 0.5006, 0.5588], ["Ga", 0.5009, 0.8337, 0.5591], ["Ga", 0.4983, 0.3335, 0.5587], ["Ga", 0.6653, 0.6667, 0.559], ["Ga", 0.8316, 0.9994, 0.5583], ["Ga", 0.666, 0.1658, 0.5576], ["Ga", 0.8337, 0.5005, 0.5581], ["Ga", 0.0012, 0.8342, 0.5578], ["Ga", 0.0, 0.3329, 0.5582], ["N", 0.0, 0.5, 0.5441], ["N", 0.1667, 0.8333, 0.5441], ["N", 0.0, 0.0, 0.5441], ["N", 0.1667, 0.3333, 0.5441], ["N", 0.3333, 0.6667, 0.5441], ["N", 0.3333, 0.1667, 0.5441], ["N", 0.5, 0.5, 0.5441], ["N", 0.6667, 0.8333, 0.5441], ["N", 0.5, 0.0, 0.5441], ["N", 0.6667, 0.3333, 0.5441], ["N", 0.8333, 0.6667, 0.5441], ["N", 0.8333, 0.1667, 0.5441], ["Ga", 0.0, 0.5, 0.5012], ["Ga", 0.1667, 0.8333, 0.5012], ["Ga", 0.0, 0.0, 0.5012], ["Ga", 0.1667, 0.3333, 0.5012], ["Ga", 0.3333, 0.6667, 0.5012], ["Ga", 0.3333, 0.1667, 0.5012], ["Ga", 0.5, 0.5, 0.5012], ["Ga", 0.6667, 0.8333, 0.5012], ["Ga", 0.5, 0.0, 0.5012], ["Ga", 0.6667, 0.3333, 0.5012], ["Ga", 0.8333, 0.6667, 0.5012], ["Ga", 0.8333, 0.1667, 0.5012], ["N", 0.1667, 0.6667, 0.4872], ["N", 0.3333, 1.0, 0.4872], ["N", 0.1667, 0.1667, 0.4872], ["N", 0.3333, 0.5, 0.4872], ["N", 0.5, 0.8333, 0.4872], ["N", 0.5, 0.3333, 0.4872], ["N", 0.6667, 0.6667, 0.4872], ["N", 0.8333, 1.0, 0.4872], ["N", 0.6667, 0.1667, 0.4872], ["N", 0.8333, 0.5, 0.4872], ["N", 0.0, 0.8333, 0.4872], ["N", 1.0, 0.3333, 0.4872], ["Ga", 0.1667, 0.6667, 0.4443], ["Ga", 0.3333, 1.0, 0.4443], ["Ga", 0.1667, 0.1667, 0.4443], ["Ga", 0.3333, 0.5, 0.4443], ["Ga", 0.5, 0.8333, 0.4443], ["Ga", 0.5, 0.3333, 0.4443], ["Ga", 0.6667, 0.6667, 0.4443], ["Ga", 0.8333, 1.0, 0.4443], ["Ga", 0.6667, 0.1667, 0.4443], ["Ga", 0.8333, 0.5, 0.4443], ["Ga", 0.0, 0.8333, 0.4443], ["Ga", 1.0, 0.3333, 0.4443], ["N", 0.0, 0.5, 0.4302], ["N", 0.1667, 0.8333, 0.4302], ["N", 0.0, 0.0, 0.4302], ["N", 0.1667, 0.3333, 0.4302], ["N", 0.3333, 0.6667, 0.4302], ["N", 0.3333, 0.1667, 0.4302], ["N", 0.5, 0.5, 0.4302], ["N", 0.6667, 0.8333, 0.4302], ["N", 0.5, 0.0, 0.4302], ["N", 0.6667, 0.3333, 0.4302], ["N", 0.8333, 0.6667, 0.4302], ["N", 0.8333, 0.1667, 0.4302], ["Ga", 0.0, 0.5, 0.3873], ["Ga", 0.1667, 0.8333, 0.3873], ["Ga", 0.0, 0.0, 0.3873], ["Ga", 0.1667, 0.3333, 0.3873], ["Ga", 0.3333, 0.6667, 0.3873], ["Ga", 0.3333, 0.1667, 0.3873], ["Ga", 0.5, 0.5, 0.3873], ["Ga", 0.6667, 0.8333, 0.3873], ["Ga", 0.5, 0.0, 0.3873], ["Ga", 0.6667, 0.3333, 0.3873], ["Ga", 0.8333, 0.6667, 0.3873], ["Ga", 0.8333, 0.1667, 0.3873], ["N", 0.1667, 0.6667, 0.3733], ["N", 0.3333, 1.0, 0.3733], ["N", 0.1667, 0.1667, 0.3733], ["N", 0.3333, 0.5, 0.3733], ["N", 0.5, 0.8333, 0.3733], ["N", 0.5, 0.3333, 0.3733], ["N", 0.6667, 0.6667, 0.3733], ["N", 0.8333, 1.0, 0.3733], ["N", 0.6667, 0.1667, 0.3733], ["N", 0.8333, 0.5, 0.3733], ["N", 0.0, 0.8333, 0.3733], ["N", 1.0, 0.3333, 0.3733], ["H", 0.3333, 1.0, 0.3509], ["H", 0.1667, 0.1667, 0.3509], ["H", 0.3333, 0.5, 0.3509], ["H", 0.5, 0.8333, 0.3509], ["H", 0.6667, 0.6667, 0.3509], ["H", 0.6667, 0.1667, 0.3509], ["H", 0.8333, 0.5, 0.3509], ["H", 0.0, 0.8333, 0.3509], ["H", 1.0, 0.3333, 0.3509], ["Ga", 0.002, 0.4993, 0.0014], ["Ga", 0.1617, 0.8283, 0.9992], ["Ga", 0.9988, 0.998, 0.0024], ["Ga", 0.1632, 0.3284, 0.0014], ["Ga", 0.3351, 0.6673, 0.9982], ["Ga", 0.3355, 0.1667, 0.0001], ["Ga", 0.5038, 0.4983, 0.9989], ["Ga", 0.6619, 0.8284, 0.9994], ["Ga", 0.5021, 0.0083, 0.0017], ["Ga", 0.6717, 0.3359, 0.0015], ["Ga", 0.8316, 0.6667, 0.0011], ["Ga", 0.832, 0.1677, 0.0015], ["N", 0.1704, 0.6675, 0.0138], ["N", 0.327, 0.9962, 0.0136], ["N", 0.1672, 0.1646, 0.0151], ["N", 0.3341, 0.4985, 0.0122], ["N", 0.498, 0.8365, 0.0133], ["N", 0.5015, 0.3324, 0.0138], ["N", 0.6643, 0.6648, 0.0149], ["N", 0.8296, 0.9972, 0.0131], ["N", 0.671, 0.1707, 0.0167], ["N", 0.8389, 0.5047, 0.0152], ["N", 0.9993, 0.8318, 0.0146], ["N", 0.9997, 0.3319, 0.0153], ["Ga", 0.1678, 0.6672, 0.0566], ["Ga", 0.3319, 0.9993, 0.0566], ["Ga", 0.1672, 0.1666, 0.0574], ["Ga", 0.334, 0.5003, 0.0561], ["Ga", 0.4996, 0.8336, 0.0564], ["Ga", 0.5003, 0.3335, 0.0567], ["Ga", 0.6663, 0.6663, 0.057], ["Ga", 0.8322, 0.9993, 0.0567], ["Ga", 0.6676, 0.1675, 0.0581], ["Ga", 0.8344, 0.5008, 0.0574], ["Ga", 0.0002, 0.8326, 0.0572], ["Ga", 0.9998, 0.3331, 0.0575], ["N", 0.0, 0.5, 0.071], ["N", 0.1667, 0.8333, 0.071], ["N", 0.0, 0.0, 0.071], ["N", 0.1667, 0.3333, 0.071], ["N", 0.3333, 0.6667, 0.071], ["N", 0.3333, 0.1667, 0.071], ["N", 0.5, 0.5, 0.071], ["N", 0.6667, 0.8333, 0.071], ["N", 0.5, 0.0, 0.071], ["N", 0.6667, 0.3333, 0.071], ["N", 0.8333, 0.6667, 0.071], ["N", 0.8333, 0.1667, 0.071], ["Ga", 0.0, 0.5, 0.1139], ["Ga", 0.1667, 0.8333, 0.1139], ["Ga", 0.0, 0.0, 0.1139], ["Ga", 0.1667, 0.3333, 0.1139], ["Ga", 0.3333, 0.6667, 0.1139], ["Ga", 0.3333, 0.1667, 0.1139], ["Ga", 0.5, 0.5, 0.1139], ["Ga", 0.6667, 0.8333, 0.1139], ["Ga", 0.5, 0.0, 0.1139], ["Ga", 0.6667, 0.3333, 0.1139], ["Ga", 0.8333, 0.6667, 0.1139], ["Ga", 0.8333, 0.1667, 0.1139], ["N", 0.1667, 0.6667, 0.1279], ["N", 0.3333, 1.0, 0.1279], ["N", 0.1667, 0.1667, 0.1279], ["N", 0.3333, 0.5, 0.1279], ["N", 0.5, 0.8333, 0.1279], ["N", 0.5, 0.3333, 0.1279], ["N", 0.6667, 0.6667, 0.1279], ["N", 0.8333, 1.0, 0.1279], ["N", 0.6667, 0.1667, 0.1279], ["N", 0.8333, 0.5, 0.1279], ["N", 0.0, 0.8333, 0.1279], ["N", 1.0, 0.3333, 0.1279], ["Ga", 0.1667, 0.6667, 0.1708], ["Ga", 0.3333, 1.0, 0.1708], ["Ga", 0.1667, 0.1667, 0.1708], ["Ga", 0.3333, 0.5, 0.1708], ["Ga", 0.5, 0.8333, 0.1708], ["Ga", 0.5, 0.3333, 0.1708], ["Ga", 0.6667, 0.6667, 0.1708], ["Ga", 0.8333, 1.0, 0.1708], ["Ga", 0.6667, 0.1667, 0.1708], ["Ga", 0.8333, 0.5, 0.1708], ["Ga", 0.0, 0.8333, 0.1708], ["Ga", 1.0, 0.3333, 0.1708], ["N", 0.0, 0.5, 0.1848], ["N", 0.1667, 0.8333, 0.1848], ["N", 0.0, 0.0, 0.1848], ["N", 0.1667, 0.3333, 0.1848], ["N", 0.3333, 0.6667, 0.1848], ["N", 0.3333, 0.1667, 0.1848], ["N", 0.5, 0.5, 0.1848], ["N", 0.6667, 0.8333, 0.1848], ["N", 0.5, 0.0, 0.1848], ["N", 0.6667, 0.3333, 0.1848], ["N", 0.8333, 0.6667, 0.1848], ["N", 0.8333, 0.1667, 0.1848], ["Ga", 0.0, 0.5, 0.2277], ["Ga", 0.1667, 0.8333, 0.2277], ["Ga", 0.0, 0.0, 0.2277], ["Ga", 0.1667, 0.3333, 0.2277], ["Ga", 0.3333, 0.6667, 0.2277], ["Ga", 0.3333, 0.1667, 0.2277], ["Ga", 0.5, 0.5, 0.2277], ["Ga", 0.6667, 0.8333, 0.2277], ["Ga", 0.5, 0.0, 0.2277], ["Ga", 0.6667, 0.3333, 0.2277], ["Ga", 0.8333, 0.6667, 0.2277], ["Ga", 0.8333, 0.1667, 0.2277], ["N", 0.1667, 0.6667, 0.2418], ["N", 0.3333, 1.0, 0.2418], ["N", 0.1667, 0.1667, 0.2418], ["N", 0.3333, 0.5, 0.2418], ["N", 0.5, 0.8333, 0.2418], ["N", 0.5, 0.3333, 0.2418], ["N", 0.6667, 0.6667, 0.2418], ["N", 0.8333, 1.0, 0.2418], ["N", 0.6667, 0.1667, 0.2418], ["N", 0.8333, 0.5, 0.2418], ["N", 0.0, 0.8333, 0.2418], ["N", 1.0, 0.3333, 0.2418], ["H", 0.3333, 1.0, 0.2641], ["H", 0.1667, 0.1667, 0.2641], ["H", 0.3333, 0.5, 0.2641], ["H", 0.5, 0.8333, 0.2641], ["H", 0.6667, 0.6667, 0.2641], ["H", 0.6667, 0.1667, 0.2641], ["H", 0.8333, 0.5, 0.2641], ["H", 0.0, 0.8333, 0.2641], ["H", 1.0, 0.3333, 0.2641], ["O", 0.4689, 0.4819, 0.6568], ["Ta", 0.6138, 0.6896, 0.7436], ["O", 0.0657, 0.9102, 0.6943], ["Ta", 0.2651, 0.9836, 0.6855], ["O", 0.5989, 0.7004, 0.8476], ["Sn", 0.9831, 0.1882, 0.6758], ["O", 0.2994, 0.8122, 0.9081], ["O", 0.4933, 0.6814, 0.7083], ["O", 0.8187, 0.6806, 0.9611], ["O", 0.1141, 0.2315, 0.9084], ["O", 0.2979, 0.3419, 0.7108], ["O", 0.1731, 0.9035, 0.8422], ["Ta", 0.821, 0.0871, 0.7362], ["O", 0.4714, 0.1514, 0.6983], ["O", 0.3529, 0.6814, 0.6573], ["O", 0.6137, 0.784, 0.9611], ["Ta", 0.71, 0.8178, 0.8788], ["Ta", 0.1418, 0.6503, 0.6825], ["O", 0.6297, 0.6129, 0.9085], ["O", 0.2598, 0.4642, 0.8507], ["O", 0.3149, 0.1841, 0.96], ["O", 0.0361, 0.4167, 0.7979], ["O", 0.5926, 0.0306, 0.918], ["O", 0.9666, 0.2801, 0.8571], ["O", 0.8744, 0.5073, 0.7578], ["O", 0.0431, 0.5266, 0.6525], ["O", 0.8231, 0.1909, 0.961], ["O", 0.9574, 0.1161, 0.8125], ["Sn", 0.971, 0.8058, 0.9314], ["O", 0.1168, 0.2719, 0.9622], ["O", 0.3185, 0.845, 0.699], ["O", 0.506, 0.6562, 0.7768], ["O", 0.6496, 0.0323, 0.7059], ["O", 0.3339, 0.6576, 0.9565], ["O", 0.0964, 0.4887, 0.9069], ["Sn", 0.9324, 0.4271, 0.875], ["O", 0.4138, 0.3293, 0.8828], ["O", 0.075, 0.6046, 0.8562], ["O", 0.9884, 0.6277, 0.7026], ["O", 0.3077, 0.7085, 0.8041], ["O", 0.5911, 0.4828, 0.7236], ["Sn", 0.4893, 0.7373, 0.8159], ["O", 0.7378, 0.3454, 0.7071], ["O", 0.6722, 0.9755, 0.8689], ["O", 0.4709, 0.0781, 0.8729], ["O", 0.784, 0.7233, 0.7109], ["O", 0.7347, 0.6465, 0.7653], ["Ta", 0.156, 0.1268, 0.9383], ["O", 0.9084, 0.813, 0.8126], ["Ta", 0.7854, 0.0705, 0.8328], ["Ta", 0.268, 0.3623, 0.8819], ["Ta", 0.8782, 0.8509, 0.6798], ["O", 0.0782, 0.706, 0.7994], ["O", 0.4765, 0.2708, 0.8283], ["O", 0.0082, 0.9853, 0.9614], ["O", 0.124, 0.7875, 0.9585], ["O", 0.7548, 0.4223, 0.8676], ["O", 0.1817, 0.1932, 0.8451], ["Sn", 0.0031, 0.3245, 0.9362], ["O", 0.1589, 0.3358, 0.6567], ["O", 0.7017, 0.8818, 0.7454], ["O", 0.041, 0.4936, 0.9621], ["O", 0.2591, 0.0748, 0.7255], ["Sn", 0.1692, 0.6575, 0.9341], ["O", 0.9828, 0.0265, 0.6523], ["O", 0.601, 0.3053, 0.9149], ["O", 0.9169, 0.613, 0.9157], ["O", 0.6801, 0.8404, 0.6594], ["O", 0.5287, 0.102, 0.9672], ["Sn", 0.1079, 0.3227, 0.8221], ["O", 0.1799, 0.0602, 0.7916], ["Sn", 0.3382, 0.4982, 0.6835], ["O", 0.1808, 0.824, 0.6554], ["O", 0.8194, 0.1877, 0.6553], ["Sn", 0.8, 0.5433, 0.7215], ["Sn", 0.4316, 0.2847, 0.7221], ["O", 0.808, 0.499, 0.81], ["Ta", 0.664, 0.1951, 0.9379], ["O", 0.7478, 0.2106, 0.8221], ["Sn", 0.0854, 0.9911, 0.7494], ["Ta", 0.8936, 0.6698, 0.7882], ["Ta", 0.5009, 0.6437, 0.9341], ["Sn", 0.049, 0.9898, 0.8316], ["O", 0.8811, 0.0071, 0.7007], ["O", 0.781, 0.189, 0.763], ["O", 0.0013, 0.7941, 0.754], ["Ta", 0.4653, 0.9162, 0.8865], ["O", 0.2788, 0.3616, 0.7972], ["O", 0.1989, 0.5403, 0.7022], ["O", 0.542, 0.7832, 0.9031], ["O", 0.6551, 0.9279, 0.8097], ["O", 0.4441, 0.2663, 0.7658], ["O", 0.9288, 0.2488, 0.7117], ["Sn", 0.5568, 0.2821, 0.8683], ["Ta", 0.345, 0.2401, 0.7998], ["O", 0.8405, 0.2907, 0.9111], ["O", 0.398, 0.8094, 0.8516], ["Ta", 0.1933, 0.7468, 0.8311], ["O", 0.9796, 0.0877, 0.7534], ["O", 0.3403, 0.4965, 0.9119], ["Ta", 0.6606, 0.1974, 0.6817], ["O", 0.7194, 0.3794, 0.9626], ["O", 0.1396, 0.9828, 0.9149], ["O", 0.2915, 0.1063, 0.6552], ["O", 0.8702, 0.9527, 0.8554], ["O", 0.8477, 0.8517, 0.9076], ["Sn", 0.8417, 0.3586, 0.7888], ["O", 0.6467, 0.301, 0.6516], ["Sn", 0.5168, 0.8489, 0.6826], ["O", 0.5183, 0.0056, 0.6566], ["O", 0.8562, 0.7177, 0.6523], ["O", 0.5243, 0.5044, 0.9582], ["Sn", 0.708, 0.5097, 0.9322]]}, "structure_after_r2scan": {"lattice_angstrom": [[9.567, 5.524, 0.0], [-9.567, 5.524, 0.0], [0.0, 0.0, 45.617]], "sites_fractional": [["Ga", 0.003, 0.5019, 0.6136], ["Ga", 0.1676, 0.8333, 0.6147], ["Ga", 0.0003, 0.0038, 0.6127], ["Ga", 0.1663, 0.3347, 0.6152], ["Ga", 0.335, 0.6694, 0.6156], ["Ga", 0.331, 0.1627, 0.6162], ["Ga", 0.4953, 0.4987, 0.6171], ["Ga", 0.668, 0.8327, 0.6176], ["Ga", 0.5014, 0.0005, 0.6154], ["Ga", 0.6631, 0.332, 0.6126], ["Ga", 0.8341, 0.6696, 0.6132], ["Ga", 0.8274, 0.1672, 0.6141], ["N", 0.1702, 0.6696, 0.6002], ["N", 0.3351, 0.9995, 0.6011], ["N", 0.1694, 0.1701, 0.6009], ["N", 0.3306, 0.5014, 0.6014], ["N", 0.5028, 0.8341, 0.6019], ["N", 0.4948, 0.3322, 0.6015], ["N", 0.6632, 0.6651, 0.6017], ["N", 0.8294, 0.0001, 0.6008], ["N", 0.6638, 0.1652, 0.5995], ["N", 0.8336, 0.501, 0.6012], ["N", 0.0038, 0.8375, 0.6002], ["N", 0.9982, 0.3316, 0.6009], ["Ga", 0.1681, 0.6677, 0.558], ["Ga", 0.334, 0.0001, 0.5585], ["Ga", 0.1679, 0.1678, 0.5582], ["Ga", 0.3331, 0.5004, 0.5587], ["Ga", 0.5008, 0.8335, 0.5589], ["Ga", 0.4983, 0.3333, 0.5587], ["Ga", 0.6652, 0.6666, 0.5588], ["Ga", 0.8316, 0.9994, 0.5583], ["Ga", 0.6661, 0.1657, 0.5575], ["Ga", 0.8336, 0.5003, 0.5581], ["Ga", 0.0013, 0.8341, 0.5578], ["Ga", 1.0, 0.3328, 0.5582], ["N", 0.0, 0.5, 0.5441], ["N", 0.1667, 0.8333, 0.5441], ["N", 0.0, 0.0, 0.5441], ["N", 0.1667, 0.3333, 0.5441], ["N", 0.3333, 0.6667, 0.5441], ["N", 0.3333, 0.1667, 0.5441], ["N", 0.5, 0.5, 0.5441], ["N", 0.6667, 0.8333, 0.5441], ["N", 0.5, 0.0, 0.5441], ["N", 0.6667, 0.3333, 0.5441], ["N", 0.8333, 0.6667, 0.5441], ["N", 0.8333, 0.1667, 0.5441], ["Ga", 0.0, 0.5, 0.5012], ["Ga", 0.1667, 0.8333, 0.5012], ["Ga", 0.0, 0.0, 0.5012], ["Ga", 0.1667, 0.3333, 0.5012], ["Ga", 0.3333, 0.6667, 0.5012], ["Ga", 0.3333, 0.1667, 0.5012], ["Ga", 0.5, 0.5, 0.5012], ["Ga", 0.6667, 0.8333, 0.5012], ["Ga", 0.5, 0.0, 0.5012], ["Ga", 0.6667, 0.3333, 0.5012], ["Ga", 0.8333, 0.6667, 0.5012], ["Ga", 0.8333, 0.1667, 0.5012], ["N", 0.1667, 0.6667, 0.4872], ["N", 0.3333, 1.0, 0.4872], ["N", 0.1667, 0.1667, 0.4872], ["N", 0.3333, 0.5, 0.4872], ["N", 0.5, 0.8333, 0.4872], ["N", 0.5, 0.3333, 0.4872], ["N", 0.6667, 0.6667, 0.4872], ["N", 0.8333, 1.0, 0.4872], ["N", 0.6667, 0.1667, 0.4872], ["N", 0.8333, 0.5, 0.4872], ["N", 0.0, 0.8333, 0.4872], ["N", 1.0, 0.3333, 0.4872], ["Ga", 0.1667, 0.6667, 0.4443], ["Ga", 0.3333, 1.0, 0.4443], ["Ga", 0.1667, 0.1667, 0.4443], ["Ga", 0.3333, 0.5, 0.4443], ["Ga", 0.5, 0.8333, 0.4443], ["Ga", 0.5, 0.3333, 0.4443], ["Ga", 0.6667, 0.6667, 0.4443], ["Ga", 0.8333, 1.0, 0.4443], ["Ga", 0.6667, 0.1667, 0.4443], ["Ga", 0.8333, 0.5, 0.4443], ["Ga", 0.0, 0.8333, 0.4443], ["Ga", 1.0, 0.3333, 0.4443], ["N", 0.0, 0.5, 0.4302], ["N", 0.1667, 0.8333, 0.4302], ["N", 0.0, 0.0, 0.4302], ["N", 0.1667, 0.3333, 0.4302], ["N", 0.3333, 0.6667, 0.4302], ["N", 0.3333, 0.1667, 0.4302], ["N", 0.5, 0.5, 0.4302], ["N", 0.6667, 0.8333, 0.4302], ["N", 0.5, 0.0, 0.4302], ["N", 0.6667, 0.3333, 0.4302], ["N", 0.8333, 0.6667, 0.4302], ["N", 0.8333, 0.1667, 0.4302], ["Ga", 0.0, 0.5, 0.3873], ["Ga", 0.1667, 0.8333, 0.3873], ["Ga", 0.0, 0.0, 0.3873], ["Ga", 0.1667, 0.3333, 0.3873], ["Ga", 0.3333, 0.6667, 0.3873], ["Ga", 0.3333, 0.1667, 0.3873], ["Ga", 0.5, 0.5, 0.3873], ["Ga", 0.6667, 0.8333, 0.3873], ["Ga", 0.5, 0.0, 0.3873], ["Ga", 0.6667, 0.3333, 0.3873], ["Ga", 0.8333, 0.6667, 0.3873], ["Ga", 0.8333, 0.1667, 0.3873], ["N", 0.1667, 0.6667, 0.3733], ["N", 0.3333, 1.0, 0.3733], ["N", 0.1667, 0.1667, 0.3733], ["N", 0.3333, 0.5, 0.3733], ["N", 0.5, 0.8333, 0.3733], ["N", 0.5, 0.3333, 0.3733], ["N", 0.6667, 0.6667, 0.3733], ["N", 0.8333, 1.0, 0.3733], ["N", 0.6667, 0.1667, 0.3733], ["N", 0.8333, 0.5, 0.3733], ["N", 0.0, 0.8333, 0.3733], ["N", 1.0, 0.3333, 0.3733], ["H", 0.3333, 1.0, 0.3509], ["H", 0.1667, 0.1667, 0.3509], ["H", 0.3333, 0.5, 0.3509], ["H", 0.5, 0.8333, 0.3509], ["H", 0.6667, 0.6667, 0.3509], ["H", 0.6667, 0.1667, 0.3509], ["H", 0.8333, 0.5, 0.3509], ["H", 0.0, 0.8333, 0.3509], ["H", 1.0, 0.3333, 0.3509], ["Ga", 0.0022, 0.4985, 0.0011], ["Ga", 0.1622, 0.8276, 0.9991], ["Ga", 0.9996, 0.9983, 0.002], ["Ga", 0.1637, 0.328, 0.0011], ["Ga", 0.3354, 0.6665, 0.9981], ["Ga", 0.3357, 0.1666, 0.9999], ["Ga", 0.5044, 0.4982, 0.9987], ["Ga", 0.6619, 0.8278, 0.9992], ["Ga", 0.5024, 0.0076, 0.0015], ["Ga", 0.6726, 0.3362, 0.0014], ["Ga", 0.8321, 0.6667, 0.0012], ["Ga", 0.832, 0.167, 0.0013], ["N", 0.1706, 0.6666, 0.0136], ["N", 0.3277, 0.9962, 0.0134], ["N", 0.1677, 0.1644, 0.015], ["N", 0.3348, 0.4981, 0.0121], ["N", 0.4982, 0.8358, 0.0132], ["N", 0.5022, 0.3323, 0.0137], ["N", 0.6648, 0.6646, 0.0149], ["N", 0.8301, 0.9968, 0.013], ["N", 0.6712, 0.1707, 0.0164], ["N", 0.8396, 0.5045, 0.015], ["N", 0.0002, 0.832, 0.0145], ["N", 0.0002, 0.3313, 0.0151], ["Ga", 0.1678, 0.6671, 0.0566], ["Ga", 0.3319, 0.9993, 0.0565], ["Ga", 0.1672, 0.1666, 0.0573], ["Ga", 0.334, 0.5001, 0.056], ["Ga", 0.4995, 0.8335, 0.0564], ["Ga", 0.5003, 0.3335, 0.0567], ["Ga", 0.6662, 0.6663, 0.057], ["Ga", 0.8322, 0.9993, 0.0566], ["Ga", 0.6675, 0.1675, 0.058], ["Ga", 0.8345, 0.5009, 0.0573], ["Ga", 0.0003, 0.8327, 0.0571], ["Ga", 0.9999, 0.3331, 0.0574], ["N", 0.0, 0.5, 0.071], ["N", 0.1667, 0.8333, 0.071], ["N", 0.0, 0.0, 0.071], ["N", 0.1667, 0.3333, 0.071], ["N", 0.3333, 0.6667, 0.071], ["N", 0.3333, 0.1667, 0.071], ["N", 0.5, 0.5, 0.071], ["N", 0.6667, 0.8333, 0.071], ["N", 0.5, 0.0, 0.071], ["N", 0.6667, 0.3333, 0.071], ["N", 0.8333, 0.6667, 0.071], ["N", 0.8333, 0.1667, 0.071], ["Ga", 0.0, 0.5, 0.1139], ["Ga", 0.1667, 0.8333, 0.1139], ["Ga", 0.0, 0.0, 0.1139], ["Ga", 0.1667, 0.3333, 0.1139], ["Ga", 0.3333, 0.6667, 0.1139], ["Ga", 0.3333, 0.1667, 0.1139], ["Ga", 0.5, 0.5, 0.1139], ["Ga", 0.6667, 0.8333, 0.1139], ["Ga", 0.5, 0.0, 0.1139], ["Ga", 0.6667, 0.3333, 0.1139], ["Ga", 0.8333, 0.6667, 0.1139], ["Ga", 0.8333, 0.1667, 0.1139], ["N", 0.1667, 0.6667, 0.1279], ["N", 0.3333, 1.0, 0.1279], ["N", 0.1667, 0.1667, 0.1279], ["N", 0.3333, 0.5, 0.1279], ["N", 0.5, 0.8333, 0.1279], ["N", 0.5, 0.3333, 0.1279], ["N", 0.6667, 0.6667, 0.1279], ["N", 0.8333, 1.0, 0.1279], ["N", 0.6667, 0.1667, 0.1279], ["N", 0.8333, 0.5, 0.1279], ["N", 0.0, 0.8333, 0.1279], ["N", 1.0, 0.3333, 0.1279], ["Ga", 0.1667, 0.6667, 0.1708], ["Ga", 0.3333, 1.0, 0.1708], ["Ga", 0.1667, 0.1667, 0.1708], ["Ga", 0.3333, 0.5, 0.1708], ["Ga", 0.5, 0.8333, 0.1708], ["Ga", 0.5, 0.3333, 0.1708], ["Ga", 0.6667, 0.6667, 0.1708], ["Ga", 0.8333, 1.0, 0.1708], ["Ga", 0.6667, 0.1667, 0.1708], ["Ga", 0.8333, 0.5, 0.1708], ["Ga", 0.0, 0.8333, 0.1708], ["Ga", 1.0, 0.3333, 0.1708], ["N", 0.0, 0.5, 0.1848], ["N", 0.1667, 0.8333, 0.1848], ["N", 0.0, 0.0, 0.1848], ["N", 0.1667, 0.3333, 0.1848], ["N", 0.3333, 0.6667, 0.1848], ["N", 0.3333, 0.1667, 0.1848], ["N", 0.5, 0.5, 0.1848], ["N", 0.6667, 0.8333, 0.1848], ["N", 0.5, 0.0, 0.1848], ["N", 0.6667, 0.3333, 0.1848], ["N", 0.8333, 0.6667, 0.1848], ["N", 0.8333, 0.1667, 0.1848], ["Ga", 0.0, 0.5, 0.2277], ["Ga", 0.1667, 0.8333, 0.2277], ["Ga", 0.0, 0.0, 0.2277], ["Ga", 0.1667, 0.3333, 0.2277], ["Ga", 0.3333, 0.6667, 0.2277], ["Ga", 0.3333, 0.1667, 0.2277], ["Ga", 0.5, 0.5, 0.2277], ["Ga", 0.6667, 0.8333, 0.2277], ["Ga", 0.5, 0.0, 0.2277], ["Ga", 0.6667, 0.3333, 0.2277], ["Ga", 0.8333, 0.6667, 0.2277], ["Ga", 0.8333, 0.1667, 0.2277], ["N", 0.1667, 0.6667, 0.2418], ["N", 0.3333, 1.0, 0.2418], ["N", 0.1667, 0.1667, 0.2418], ["N", 0.3333, 0.5, 0.2418], ["N", 0.5, 0.8333, 0.2418], ["N", 0.5, 0.3333, 0.2418], ["N", 0.6667, 0.6667, 0.2418], ["N", 0.8333, 1.0, 0.2418], ["N", 0.6667, 0.1667, 0.2418], ["N", 0.8333, 0.5, 0.2418], ["N", 0.0, 0.8333, 0.2418], ["N", 1.0, 0.3333, 0.2418], ["H", 0.3333, 1.0, 0.2641], ["H", 0.1667, 0.1667, 0.2641], ["H", 0.3333, 0.5, 0.2641], ["H", 0.5, 0.8333, 0.2641], ["H", 0.6667, 0.6667, 0.2641], ["H", 0.6667, 0.1667, 0.2641], ["H", 0.8333, 0.5, 0.2641], ["H", 0.0, 0.8333, 0.2641], ["H", 1.0, 0.3333, 0.2641], ["O", 0.4688, 0.4807, 0.6563], ["Ta", 0.6117, 0.6813, 0.7435], ["O", 0.0655, 0.9061, 0.6949], ["Ta", 0.2673, 0.9808, 0.6855], ["O", 0.6005, 0.6937, 0.8478], ["Sn", 0.983, 0.183, 0.6758], ["O", 0.3007, 0.8096, 0.9082], ["O", 0.493, 0.6752, 0.708], ["O", 0.82, 0.6781, 0.9611], ["O", 0.1144, 0.2272, 0.9078], ["O", 0.2968, 0.3355, 0.7101], ["O", 0.1748, 0.8991, 0.8419], ["Ta", 0.8199, 0.0786, 0.7361], ["O", 0.4712, 0.1475, 0.6984], ["O", 0.3527, 0.6788, 0.6572], ["O", 0.6134, 0.7824, 0.961], ["Ta", 0.7113, 0.8115, 0.879], ["Ta", 0.1419, 0.6468, 0.6826], ["O", 0.6306, 0.6101, 0.9083], ["O", 0.2676, 0.4615, 0.8493], ["O", 0.3168, 0.1821, 0.9597], ["O", 0.0376, 0.4106, 0.7972], ["O", 0.598, 0.0292, 0.9171], ["O", 0.9753, 0.2788, 0.8571], ["O", 0.8727, 0.4981, 0.7575], ["O", 0.0433, 0.5257, 0.6523], ["O", 0.8249, 0.1894, 0.9608], ["O", 0.9571, 0.1092, 0.8124], ["Sn", 0.9723, 0.8044, 0.9319], ["O", 0.1205, 0.2727, 0.9617], ["O", 0.3196, 0.841, 0.6987], ["O", 0.5058, 0.6489, 0.7772], ["O", 0.6489, 0.0272, 0.7059], ["O", 0.333, 0.6533, 0.9563], ["O", 0.0982, 0.486, 0.9066], ["Sn", 0.9329, 0.421, 0.8741], ["O", 0.4078, 0.3179, 0.8833], ["O", 0.0764, 0.5995, 0.8561], ["O", 0.9878, 0.6248, 0.7025], ["O", 0.3103, 0.7053, 0.8038], ["O", 0.5896, 0.4745, 0.7236], ["Sn", 0.4894, 0.7292, 0.8162], ["O", 0.7416, 0.3437, 0.7063], ["O", 0.6738, 0.9681, 0.8689], ["O", 0.4736, 0.0738, 0.8721], ["O", 0.7815, 0.716, 0.7107], ["O", 0.7346, 0.6395, 0.7652], ["Ta", 0.1588, 0.125, 0.9377], ["O", 0.91, 0.8088, 0.8114], ["Ta", 0.7854, 0.0623, 0.8326], ["Ta", 0.268, 0.36, 0.8814], ["Ta", 0.8791, 0.8457, 0.68], ["O", 0.0792, 0.6985, 0.7994], ["O", 0.4801, 0.2705, 0.8283], ["O", 0.0096, 0.9856, 0.961], ["O", 0.1249, 0.7855, 0.9583], ["O", 0.756, 0.418, 0.8669], ["O", 0.1864, 0.1878, 0.8432], ["Sn", 0.0044, 0.3227, 0.936], ["O", 0.1578, 0.3318, 0.6566], ["O", 0.6995, 0.8729, 0.7447], ["O", 0.0393, 0.4909, 0.9616], ["O", 0.2579, 0.0695, 0.7255], ["Sn", 0.1679, 0.6543, 0.9337], ["O", 0.9822, 0.0215, 0.6523], ["O", 0.6036, 0.3033, 0.9143], ["O", 0.9185, 0.6121, 0.9155], ["O", 0.6764, 0.8362, 0.6588], ["O", 0.5294, 0.0943, 0.9662], ["Sn", 0.1105, 0.3177, 0.8213], ["O", 0.1781, 0.0518, 0.7911], ["Sn", 0.3378, 0.4936, 0.6833], ["O", 0.1818, 0.8215, 0.6553], ["O", 0.8199, 0.184, 0.6554], ["Sn", 0.7998, 0.5384, 0.7217], ["Sn", 0.4285, 0.2781, 0.7227], ["O", 0.8098, 0.4915, 0.8097], ["Ta", 0.6652, 0.1918, 0.9375], ["O", 0.7502, 0.2045, 0.8224], ["Sn", 0.0844, 0.979, 0.7493], ["Ta", 0.8938, 0.6621, 0.788], ["Ta", 0.4993, 0.6414, 0.9342], ["Sn", 0.0495, 0.9836, 0.8309], ["O", 0.8759, 0.0003, 0.7001], ["O", 0.779, 0.181, 0.7629], ["O", 0.0024, 0.7818, 0.7534], ["Ta", 0.4668, 0.9125, 0.8864], ["O", 0.2777, 0.3546, 0.7956], ["O", 0.1975, 0.5346, 0.7017], ["O", 0.542, 0.7777, 0.9029], ["O", 0.654, 0.921, 0.8095], ["O", 0.4405, 0.2574, 0.7662], ["O", 0.9316, 0.2419, 0.7123], ["Sn", 0.5567, 0.2784, 0.8681], ["Ta", 0.3425, 0.2327, 0.8003], ["O", 0.8424, 0.2868, 0.9106], ["O", 0.399, 0.8032, 0.8519], ["Ta", 0.1942, 0.7417, 0.831], ["O", 0.9761, 0.0731, 0.7532], ["O", 0.3416, 0.4946, 0.9112], ["Ta", 0.6604, 0.1931, 0.6816], ["O", 0.7185, 0.3762, 0.9622], ["O", 0.1416, 0.979, 0.915], ["O", 0.2916, 0.1029, 0.6552], ["O", 0.871, 0.9446, 0.855], ["O", 0.8508, 0.8504, 0.9079], ["Sn", 0.8426, 0.3507, 0.7885], ["O", 0.6446, 0.2944, 0.6514], ["Sn", 0.5167, 0.8441, 0.6823], ["O", 0.5173, 0.0014, 0.6564], ["O", 0.8565, 0.7155, 0.6519], ["O", 0.5252, 0.5026, 0.9578], ["Sn", 0.7092, 0.5085, 0.9321]]}, "definitions": "The barrier for holes is the channel's valence edge less the insulator's, and that for electrons is the insulator's conduction edge less the channel's. By our own rule, the glass's valence edge passes over one filled level for every 20 anions, which in oxides usually puts it 0.2 to 0.7 eV under the highest, and with nitrogen can put it further. Its conduction edge passes over up to as many empty levels that are spread over fewer than ten atoms.", "run_times": ["r²SCAN and HSE06 on the channel's crystal (4 atoms): 11 s on 16 vCPUs (Intel Xeon).", "melt, quench and vibrations of the glass with PET-MAD, 6 runs (104 atoms): 1,680 to 3,561 s each on 4 vCPUs (AMD EPYC).", "r²SCAN relaxation of the glass in the DFT code, 6 runs (104 atoms): 320 to 1,345 s each on 16 vCPUs (Intel Xeon).", "levels of the glass in the DFT code, once with HSE06 and twice with dielectric-dependent PBE0, 6 runs (104 atoms): 347 to 1,735 s each on 16 vCPUs (Intel Xeon).", "melt and quench of the insulator on the channel with PET-MAD, 10 runs (281 atoms): 1,075 to 1,643 s each on 16 vCPUs (AMD EPYC).", "r²SCAN relaxation of the stack in the DFT code, 10 runs (371 atoms): 473 to 1,008 s each on 16 vCPUs (Intel Xeon)."]}